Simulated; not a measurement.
{"formula": "CsReOF6", "space_group": "P2_1/c", "property": "relaxed structure and formation energy", "method": {"name": "r²SCAN", "program": "dft", "known_error": "On oxides and halides in our tests, it missed measured formation enthalpies by 0.07 eV per atom and volumes by 1% on average. Its competing phases and elements may have used any of our builds. Put on one zero, their energies agreed within 0.13 meV per atom in nine of ten, but about one magnetic run in fifty ended in another state."}, "notes": ["The values with spin–orbit coupling rest on a further run, with no atom moved. All the others leave it out.", "The hull is built from a list of measured and predicted phases of these elements, in the same method. Most of those were relaxed by a learned potential and then loosely by DFT, which in a few left the potential's cell as it was.", "In our tests the cohesive energies of 22 transition metals missed by 0.4 eV per atom on average, and a compound carries its elements' errors in proportion.", "A label such as F1 counts that element's sites, in the structure's order.", "The formation energy is relative to bcc Cs, hcp Re, O₂ molecules and F₂ molecules.", "Our list of phases has no other structure of this formula, so none was compared.", "The gap of a halide in r²SCAN is typically 25 to 35% too narrow, by our tests.", "With spin–orbit coupling a gap in r²SCAN is usually too narrow, so it needn't be nearer the real one than the gap without."], "caution": "Some of these results are doubtful; see the notes after them.", "structure": {"cell": {"a": 8, "b": 7.17, "c": 10.706, "beta": 92.62}, "sites": [["Cs", "4e", 0.2134, 0.2325, 0.496], ["Re", "4e", 0.2809, 0.7069, 0.7464], ["O", "4e", 0.4195, 0.7335, 0.6349], ["F", "4e", 0.1095, 0.6123, 0.6328], ["F", "4e", 0.1239, 0.6673, 0.8754], ["F", "4e", 0.1435, 0.5901, 0.1915], ["F", "4e", 0.2949, 0.0606, 0.2437], ["F", "4e", 0.3502, 0.579, 0.3393], ["F", "4e", 0.4456, 0.6299, 0.87]], "relaxed_in": "r²SCAN", "before_relaxation": {"source": "a calculated one from the Materials Project", "space_group": "P2_1/c", "cell": {"a": 8.218, "b": 7.275, "c": 10.99, "beta": 92.65}, "sites": [["Cs", "4e", 0.2197, 0.2413, 0.4995], ["Re", "4e", 0.2834, 0.7202, 0.7629], ["O", "4e", 0.4213, 0.74, 0.6521], ["F", "4e", 0.1039, 0.6619, 0.6492], ["F", "4e", 0.1275, 0.6867, 0.8908], ["F", "4e", 0.1723, 0.553, 0.2207], ["F", "4e", 0.2696, 0.0469, 0.2465], ["F", "4e", 0.3772, 0.5866, 0.3648], ["F", "4e", 0.4401, 0.6099, 0.8785]]}}, "values": {"formation_energy_eV_per_atom": -2.528, "energy_above_hull_meV_per_atom": 0, "cohesive_energy_eV_per_atom": 4.34, "band_gap_eV": 3.67, "gap_is_direct": true, "least_direct_gap_eV": 3.67, "density_g_per_cm3": 4.86, "volume_Å3_per_atom": 17.04, "magnetic_order": "none", "formation_energy_with_spin_orbit_eV_per_atom": -2.519, "band_gap_with_spin_orbit_eV": 3.53, "least_direct_gap_with_spin_orbit_eV": 3.53, "dimensions_of_bonding": 3, "is_polar": false, "nearest_neighbours_Å": {"Re–O": 1.68, "Re–F": 1.9, "Cs–F": 3.07}, "neighbours": {"Cs": "11 F at 3.07 to 3.56 Å and 1 O at 3.32 Å [2 more F at 4.07 to 4.17 Å]", "Re": "1 O at 1.68 Å and 6 F at 1.90 to 1.93 Å [ReOF₆ pentagonal bipyramid]", "O": "1 Re at 1.68 Å and 1 Cs at 3.32 Å", "F1, F2 and F3": "1 Re at 1.90 to 1.93 Å and 2 Cs at 3.08 to 3.56 Å", "F4": "1 Re at 1.92 Å and 2 Cs at 3.07 and 3.08 Å", "F5": "1 Re at 1.90 Å and 1 Cs at 3.22 Å", "F6": "1 Re at 1.91 Å and 2 Cs at 3.11 and 3.50 Å"}, "lowest_mixture_of_other_formulas": [{"formula": "CsReF8", "space_group": "P4/nmm", "share_of_atoms": 0.556, "formation_energy_eV_per_atom": -2.491, "structure_is_from": "the Materials Project"}, {"formula": "CsReO2F4", "space_group": "P2_1/c", "share_of_atoms": 0.444, "formation_energy_eV_per_atom": -2.477, "structure_is_by_analogy": true}], "energy_above_that_mixture_meV_per_atom": -44}, "notes_on_the_results": {"notes": ["DFT reaches this structure both by itself and after a learned potential has taken the relaxation's first steps. No distortion of lower symmetry was looked for, except any that an order of spins or orbitals brings, so the crystal may be unstable against one.", "The crystal's relaxation moved far from the starting structure.", "The relaxed crystal is itself among the listed phases, one from the Materials Project, and the Materials Project or the COD lists a sample in its space group.", "No moments survive from a start with parallel spins.", "The band gap is direct, at Γ.", "Its band edges weren't searched for again with spin–orbit coupling, so its gap with that may be too wide."]}, "run_times": {"relaxation_and_ground_state": ["The learned potential PET-MAD, first guess at the structure, which DFT may not use (36 atoms): 22 s on 4 vCPUs (AMD EPYC).", "r²SCAN single point, 3 runs (36 atoms): from 13 s to 20 s (both of those: 18 k-points, spin-polarised) on 16 vCPUs (AMD EPYC), summing to 51 s.", "r²SCAN single point (36 atoms, 12 k-points): 15 s on 4 vCPUs (AMD EPYC).", "r²SCAN relaxation, 2 runs (36 atoms): 14 s (12 k-points, 8 steps) and 16 s (18 k-points, 7 steps) on 16 vCPUs (AMD EPYC).", "r²SCAN single point with band energies, 2 runs (36 atoms, 18 k-points): 15 s (bands at 25 k-points) and 24 s (bands at 68 k-points) on 16 vCPUs (AMD EPYC).", "r²SCAN+SOC single point with band energies (36 atoms, 12 k-points, bands at 15 k-points): 37 s on 16 vCPUs (AMD EPYC).", "Together these used 44 vCPU-minutes."]}}